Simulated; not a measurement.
{"series": "A free film of brookite (Pbca) TiO2 with (111) faces, 4 layers of cations thick, at its crystal's own lattice, with n × (H2O taken up) on each face of the cell", "what_changes": "the number n", "about": "These values are gathered from the members' own records, and the series may have further members that aren't given here. A pair of members is compared in the methods that have both. The methods disagree on it if two put it in opposite orders, each by more than any stated margin, and it's otherwise too close to tell if one is within that margin. Signs are counted likewise. A percentage is null where the mean size is within the margin. Agreement between methods doesn't show that they're right.", "quantities": [{"quantity": "the mean surface energy of its two faces, against free H2O at 0 K, in J/m²", "methods_and_checks": ["Single points, in VASP unless another code is named, on r²SCAN+rVV10 structures that the learned potential PET-MAD searched, at 0 K with static nuclei. One-shot HSE06 is HSE06's energy and levels on r²SCAN+rVV10's orbitals, without self-consistency. r²SCAN+rVV10's adsorption energies of water, with no vibrations, against 10 heats measured on oxides' powders: 39% off on average (our mark is 25%), and 10 are too large in size; the changes between them are 59% off (mark 50%), and 26 of 33 go the right way. This missed our marks. r²SCAN+rVV10's adsorption energies of water and ammonia, with no vibrations, against 6 from thermal desorption off single faces of TiO2 and MgO: 24% off on average (our mark is 25%), and 5 are too large in size; the changes between them are 40% off (mark 50%), and 6 of 6 go the right way. This met our marks. r²SCAN+rVV10's surface energies with water, against 7 measured on powders: 62% off on average (our mark is 25%), and 0 are too large in size; the changes between them are 92% off (mark 50%), and 13 of 17 go the right way. This missed our marks. A search with twice the effort, from another seed, found a lower form, by over 0.02 J/m², in 3 of 34 films with an ending or moved ions that keep their phase. The largest gain was 0.09 J/m², or 8% of their mean surface energy. The records give the forms so found, but a film with no such start may have missed as much."], "members": [{"member": "n = 4", "r²SCAN+rVV10": 0.036, "r²SCAN": -0.049, "PBEsol": -0.105, "LDA": -0.213, "one-shot HSE06": -0.026}, {"member": "n = 7", "note": "The bare film that its change counts from lies on another cut of the crystal, so that change includes rearranging the film from one cut to the other. Some of its molecules are on no cation, and its levels depend on how those are turned, so they aren't compared. Its cut leaves two unlike faces.", "r²SCAN+rVV10": -0.474, "r²SCAN": -0.469, "PBEsol": -0.552, "LDA": -0.912, "one-shot HSE06": -0.334}], "agreement": {"margin": 0.02, "all methods": {"on_each_member's_sign": {"agree": 1, "disagree": 1}, "on_each_pair's_order": {"agree": 1, "disagree": 0}}, "r²SCAN against r²SCAN+rVV10": {"on_each_member's_sign": {"agree": 1, "disagree": 1}, "on_each_pair's_order": {"agree": 1, "disagree": 0}, "mean_difference": -0.04, "mean_absolute_difference_as_percent_of_the_mean_size": 17.6, "mean_absolute_difference_in_changes_between_members_as_percent_of_their_mean_size": 17.6}, "PBEsol against r²SCAN+rVV10": {"on_each_member's_sign": {"agree": 1, "disagree": 1}, "on_each_pair's_order": {"agree": 1, "disagree": 0}, "mean_difference": -0.11, "mean_absolute_difference_as_percent_of_the_mean_size": 42.9, "mean_absolute_difference_in_changes_between_members_as_percent_of_their_mean_size": 12.4}, "LDA against r²SCAN+rVV10": {"on_each_member's_sign": {"agree": 1, "disagree": 1}, "on_each_pair's_order": {"agree": 1, "disagree": 0}, "mean_difference": -0.344, "mean_absolute_difference_as_percent_of_the_mean_size": 134.7, "mean_absolute_difference_in_changes_between_members_as_percent_of_their_mean_size": 37.1}, "one-shot HSE06 against r²SCAN+rVV10": {"on_each_member's_sign": {"agree": 1, "disagree": 1}, "on_each_pair's_order": {"agree": 1, "disagree": 0}, "mean_difference": 0.039, "mean_absolute_difference_as_percent_of_the_mean_size": 39.6, "mean_absolute_difference_in_changes_between_members_as_percent_of_their_mean_size": 39.6}}}, {"quantity": "the film's energy over the compound's usual crystal, against free H2O at 0 K, in meV per cation", "methods_and_checks": ["Single points, in VASP unless another code is named, on r²SCAN+rVV10 structures that the learned potential PET-MAD searched, at 0 K with static nuclei. One-shot HSE06 is HSE06's energy and levels on r²SCAN+rVV10's orbitals, without self-consistency. r²SCAN+rVV10's adsorption energies of water, with no vibrations, against 10 heats measured on oxides' powders: 39% off on average (our mark is 25%), and 10 are too large in size; the changes between them are 59% off (mark 50%), and 26 of 33 go the right way. This missed our marks. r²SCAN+rVV10's adsorption energies of water and ammonia, with no vibrations, against 6 from thermal desorption off single faces of TiO2 and MgO: 24% off on average (our mark is 25%), and 5 are too large in size; the changes between them are 40% off (mark 50%), and 6 of 6 go the right way. This met our marks. r²SCAN+rVV10's surface energies with water, against 7 measured on powders: 62% off on average (our mark is 25%), and 0 are too large in size; the changes between them are 92% off (mark 50%), and 13 of 17 go the right way. This missed our marks. A search with twice the effort, from another seed, found a lower form, by over 0.02 J/m², in 3 of 34 films with an ending or moved ions that keep their phase. The largest gain was 0.09 J/m², or 8% of their mean surface energy. The records give the forms so found, but a film with no such start may have missed as much."], "members": [{"member": "n = 4", "r²SCAN+rVV10": -5.4, "r²SCAN": -42.9, "PBEsol": -72.3, "LDA": -93.1, "one-shot HSE06": -50.2}, {"member": "n = 7", "note": "The bare film that its change counts from lies on another cut of the crystal, so that change includes rearranging the film from one cut to the other. Some of its molecules are on no cation, and its levels depend on how those are turned, so they aren't compared. Its cut leaves two unlike faces.", "r²SCAN+rVV10": -152.4, "r²SCAN": -164.1, "PBEsol": -201.1, "LDA": -294.6, "one-shot HSE06": -139.1}], "agreement": {"margin": 3.0, "all methods": {"on_each_member's_sign": {"agree": 2, "disagree": 0}, "on_each_pair's_order": {"agree": 1, "disagree": 0}}, "r²SCAN against r²SCAN+rVV10": {"on_each_member's_sign": {"agree": 2, "disagree": 0}, "on_each_pair's_order": {"agree": 1, "disagree": 0}, "mean_difference": -24.6, "mean_absolute_difference_as_percent_of_the_mean_size": 31.2, "mean_absolute_difference_in_changes_between_members_as_percent_of_their_mean_size": 17.6}, "PBEsol against r²SCAN+rVV10": {"on_each_member's_sign": {"agree": 2, "disagree": 0}, "on_each_pair's_order": {"agree": 1, "disagree": 0}, "mean_difference": -57.8, "mean_absolute_difference_as_percent_of_the_mean_size": 73.3, "mean_absolute_difference_in_changes_between_members_as_percent_of_their_mean_size": 12.4}, "LDA against r²SCAN+rVV10": {"on_each_member's_sign": {"agree": 2, "disagree": 0}, "on_each_pair's_order": {"agree": 1, "disagree": 0}, "mean_difference": -115.0, "mean_absolute_difference_as_percent_of_the_mean_size": 145.7, "mean_absolute_difference_in_changes_between_members_as_percent_of_their_mean_size": 37.1}, "one-shot HSE06 against r²SCAN+rVV10": {"on_each_member's_sign": {"agree": 2, "disagree": 0}, "on_each_pair's_order": {"agree": 1, "disagree": 0}, "mean_difference": -15.7, "mean_absolute_difference_as_percent_of_the_mean_size": 36.8, "mean_absolute_difference_in_changes_between_members_as_percent_of_their_mean_size": 39.5}}}, {"quantity": "the energy of the change from the bare film, against free H2O at 0 K, in eV for each (H2O taken up)", "methods_and_checks": ["Single points, in VASP unless another code is named, on r²SCAN+rVV10 structures that the learned potential PET-MAD searched, at 0 K with static nuclei. One-shot HSE06 is HSE06's energy and levels on r²SCAN+rVV10's orbitals, without self-consistency. r²SCAN+rVV10's adsorption energies of water, with no vibrations, against 10 heats measured on oxides' powders: 39% off on average (our mark is 25%), and 10 are too large in size; the changes between them are 59% off (mark 50%), and 26 of 33 go the right way. This missed our marks. r²SCAN+rVV10's adsorption energies of water and ammonia, with no vibrations, against 6 from thermal desorption off single faces of TiO2 and MgO: 24% off on average (our mark is 25%), and 5 are too large in size; the changes between them are 40% off (mark 50%), and 6 of 6 go the right way. This met our marks. r²SCAN+rVV10's surface energies with water, against 7 measured on powders: 62% off on average (our mark is 25%), and 0 are too large in size; the changes between them are 92% off (mark 50%), and 13 of 17 go the right way. This missed our marks. A search with twice the effort, from another seed, found a lower form, by over 0.02 J/m², in 3 of 34 films with an ending or moved ions that keep their phase. The largest gain was 0.09 J/m², or 8% of their mean surface energy. The records give the forms so found, but a film with no such start may have missed as much."], "members": [{"member": "n = 4", "r²SCAN+rVV10": -1.362, "r²SCAN": -1.208, "PBEsol": -1.15, "LDA": -1.535, "one-shot HSE06": -1.03}, {"member": "n = 7", "note": "The bare film that its change counts from lies on another cut of the crystal, so that change includes rearranging the film from one cut to the other. Some of its molecules are on no cation, and its levels depend on how those are turned, so they aren't compared. Its cut leaves two unlike faces.", "r²SCAN+rVV10": -1.114, "r²SCAN": -0.967, "PBEsol": -0.952, "LDA": -1.338, "one-shot HSE06": -0.791}], "agreement": {"margin": 0.03, "all methods": {"on_each_member's_sign": {"agree": 2, "disagree": 0}, "on_each_pair's_order": {"agree": 1, "disagree": 0}}, "r²SCAN against r²SCAN+rVV10": {"on_each_member's_sign": {"agree": 2, "disagree": 0}, "on_each_pair's_order": {"agree": 1, "disagree": 0}, "mean_difference": 0.151, "mean_absolute_difference_as_percent_of_the_mean_size": 12.2, "mean_absolute_difference_in_changes_between_members_as_percent_of_their_mean_size": 2.8}, "PBEsol against r²SCAN+rVV10": {"on_each_member's_sign": {"agree": 2, "disagree": 0}, "on_each_pair's_order": {"agree": 1, "disagree": 0}, "mean_difference": 0.187, "mean_absolute_difference_as_percent_of_the_mean_size": 15.1, "mean_absolute_difference_in_changes_between_members_as_percent_of_their_mean_size": 20.2}, "LDA against r²SCAN+rVV10": {"on_each_member's_sign": {"agree": 2, "disagree": 0}, "on_each_pair's_order": {"agree": 1, "disagree": 0}, "mean_difference": -0.198, "mean_absolute_difference_as_percent_of_the_mean_size": 16.0, "mean_absolute_difference_in_changes_between_members_as_percent_of_their_mean_size": 20.6}, "one-shot HSE06 against r²SCAN+rVV10": {"on_each_member's_sign": {"agree": 2, "disagree": 0}, "on_each_pair's_order": {"agree": 1, "disagree": 0}, "mean_difference": 0.328, "mean_absolute_difference_as_percent_of_the_mean_size": 26.5, "mean_absolute_difference_in_changes_between_members_as_percent_of_their_mean_size": 3.6}}}, {"quantity": "the mean surface stress, in N/m", "methods_and_checks": ["Single points, in VASP unless another code is named, on r²SCAN+rVV10 structures that the learned potential PET-MAD searched, at 0 K with static nuclei. One-shot HSE06 is HSE06's energy and levels on r²SCAN+rVV10's orbitals, without self-consistency. It hasn't been checked against measurements. A search with twice the effort, from another seed, found a lower form, by over 0.02 J/m², in 3 of 34 films with an ending or moved ions that keep their phase. The largest gain was 0.09 J/m², or 8% of their mean surface energy. The records give the forms so found, but a film with no such start may have missed as much."], "members": [{"member": "n = 4"}, {"member": "n = 7", "note": "The bare film that its change counts from lies on another cut of the crystal, so that change includes rearranging the film from one cut to the other. Some of its molecules are on no cation, and its levels depend on how those are turned, so they aren't compared. Its cut leaves two unlike faces.", "r²SCAN+rVV10": -0.19}]}]}